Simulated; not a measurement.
{"formula": "AgAl3As2Te2", "space_group": "P-4m2", "property": "point defect", "of": {"defect": "C on As's site"}, "method": {"name": "HSE06 supercell at one k-point, with the atoms held where r²SCAN+rVV10 left them after a search in PBEsol, and corrected for its size", "program": "VASP 6.6.1, with our DFT code for the band gap and the permittivities, and pydefect 0.10.1 for the correction"}, "notes": ["Charges from +1 to −1 were calculated, in a supercell of 64 atoms whose images lie 11.7 Å apart. There, at one mean-value k-point, away from Γ, VASP relaxed eight defect structures with PBEsol, and then, with r²SCAN+rVV10, the best at each charge that the defect held. A relaxation stops, often at its first step in the second functional, once it is predicted to gain under 4 meV more in the first or 8 meV in the second, and that gain is counted. One that runs out of steps may have up to 50 meV left. The size correction (after Kumagai and Oba) uses a static permittivity of 9.8.", "Only the nearest neighbours are listed, so longer bonds may be left out.", "The remaining notes are on the crystal's structure and ground state.", "r²SCAN+rVV10 puts Cu's and Ag's filled d levels too high, so such a compound's gap is typically 0.6 to 1.1 eV too narrow, and can close."], "caution": "Some of these results are doubtful; see the notes after them.", "values": {"host_band_gap_eV": 1.53, "stable_charges": [0, -1], "further_charges_may_be_stable": true, "transition_levels": [{"charges": "0/-1", "above_valence_band_eV": null, "below_conduction_band_eV": null}]}, "structure": {"cell": {"a": 4.123, "c": 12.369}, "sites": [["Ag", "1a", 0, 0, 0], ["Al", "1d", 0, 0, 0.5], ["Al", "2f", 0.5, 0.5, 0.2775], ["As", "2g", 0, 0.5, 0.3886], ["Te", "2g", 0, 0.5, 0.8522]], "relaxed_in": "r²SCAN+rVV10", "starting_structure": "a calculated one, made by putting other elements into a structure from the Materials Project or the Crystallography Open Database and relaxing it with the learned potential PET-OMat"}, "ground_state": {"method": "r²SCAN+rVV10", "program": "our DFT code", "energy_above_hull_meV_per_atom": 32, "magnetic_order": "none"}, "notes_on_the_results": {"notes": ["VASP then ran HSE06 on two of the defect's structures and on the perfect cell, with the atoms held. Those are the states that were stable in r²SCAN or might become so, and the hybrid hasn't tested any other charge. The valence-band top is the perfect cell's highest level, moved by r²SCAN's step from its k-point to the true top, and the gap of 1.5 eV is HSE06's by our DFT code. These values leave out spin–orbit coupling, which narrows the ground state's gap by 0.03 eV.", "As the Fermi level rises through the gap, the defect's charge goes from 0 to −1. (0/−1) isn't settled: at a charge of 0, the search for a trapped hole found only one that has at most a quarter of its orbital on any one atom, and whose depth this method can't give. It isn't known whether the defect can turn positive.", "Counting from the valence-band top, the study from r²SCAN+rVV10's energies, in the same gap, has (0/−1) not settled.", "At a charge of −1, it has 4 Al at 2.02 Å, where As had 4 Al at 2.48 Å.", "In HSE06 some of the charge is in a band at a charge of 0, so that state is left out.", "These further numbers aren't settled. A state at a charge of 0 isn't counted, since some of the charge is in a band. If it is counted, then by HSE06's own states, at 0 and −1, (0/−1) lies 0.19 eV above the valence-band top. The energy of a hole in a wide orbital depends on the cell. At its one k-point, the perfect crystal's highest filled level lies 0.02 eV below the valence-band top, and the hole gains up to 0.08 eV by exchange with itself."], "on_the_method": {"known_error": "Only two deep acceptors' levels were checked, which were 0.06 and 0.13 eV deeper than measured."}}, "run_times": {"this_property": ["Our DFT code, r²SCAN single point, 2 runs (8 atoms): 10 s (50 k-points) and 10 s (243 k-points) on 4 vCPUs.", "Our DFT code, r²SCAN single point with band energies, 2 runs (8 atoms, 50 k-points): 9 s (bands at 10 k-points) and 12 s (bands at 42 k-points) on 4 vCPUs (AMD EPYC).", "Our DFT code, HSE06 single point with band energies (8 atoms, 147 k-points, bands at 3 k-points): 1.8 min on 16 vCPUs (AMD EPYC).", "Our DFT code, r²SCAN single point with band energies (8 atoms, 147 k-points, bands at 4 k-points): 8 s on 4 vCPUs (AMD EPYC).", "Our DFT code, r²SCAN DFPT Γ-point phonons, permittivity and Born charges with their ground state (8 atoms, 128 k-points, 432-point k-mesh for the density and further k-points of its own for the field's response): 54 s on 16 vCPUs (AMD EPYC).", "pydefect, finite-size charge corrections, 11 runs: 2 to 3 s each on 4 vCPUs (AMD EPYC), summing to 25 s.", "Its runs, timed or not, include those on the perfect crystal, and the semilocal search for the defect's structures."]}}